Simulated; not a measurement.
{"formula": "CaB6", "space_group": "Pm-3m", "property": "relaxed structure and ground state", "method": {"name": "r²SCAN", "program": "dft", "in_general": "The crystal is relaxed with density functional theory in a plane-wave PAW code, using r²SCAN, a meta-GGA functional, with spin. DFT starts from a learned potential's guess (PET-MAD or PET-OMat) where that lies near the starting structure, and from the starting structure too where the guess goes far. A few collinear magnetic orders are tried wherever a moment survives, and the relaxation keeps the starting symmetry unless such an order lowers it. All this is at 0 K, for perfectly ordered crystals, without zero-point energy, spin–orbit coupling, a Hubbard U or long-range dispersion forces."}, "structure": {"cell": {"a": 4.137}, "sites": [["Ca", "1a", 0, 0, 0], ["B", "6f", 0.2019, 0.5, 0.5]], "relaxed_in": "r²SCAN", "starting_structure": "a measured one from the Crystallography Open Database", "before_relaxation": {"space_group": "Pm-3m", "cell": {"a": 4.15}, "sites": [["Ca", "1a", 0, 0, 0], ["B", "6f", 0.2, 0.5, 0.5]]}}, "values": {"volume_Å3_per_atom": 10.11, "density_g_per_cm3": 2.46, "formation_energy_eV_per_atom": -0.477, "cohesive_energy_eV_per_atom": 6.08, "band_gap_eV": 0.0, "magnetic_order": "none"}, "measured": ["Measured at an unlisted temperature: a = 4.150 Å (Zeitschrift für Physikalische Chemie, Abteilung B: Chemie der Elementarprozesse, Aufbau der Materie 19, 314, 1932; COD 1010302). Cells that old were often given in kX units, and so may be 0.2% too short. The relaxed volume is 0.9% smaller. In the measured cell, the relaxed fractional coordinates put every atom within 0.01 Å of its measured place."], "notes_on_the_results": {"notes": ["Relaxed CaB₆: space group Pm-3m, 7 atoms in the primitive cell, 10.11 Å³ per atom, 2.46 g/cm³", "Neighbours: Ca has 24 B at 3.04 Å. B has 5 B (1 at 1.67 and 4 at 1.74 Å) and 4 Ca at 3.04 Å.", "Formation energy: −0.477 eV per atom, from fcc Ca (space group Fm-3m) and α-rhombohedral B (space group R-3m).", "Magnetism: no moments survive from a start with parallel spins.", "Band gap (r²SCAN): none, or under 0.05 eV, as the valence and conduction bands touch or nearly do. The density of states at the Fermi level, averaged over about 0.1 eV, is under 0.02 per eV per atom."]}, "run_times": {"this_calculation": ["r²SCAN single point, 4 runs (7 atoms): from 3 s (1,372 k-points) to 6 s (128 k-points, spin-polarised) on 4 vCPUs (Intel Xeon), summing to 16 s.", "r²SCAN relaxation (7 atoms, 9×9×9 k-mesh, 5 steps): 5 s on 4 vCPUs (AMD EPYC).", "r²SCAN single point with band energies, 4 runs (7 atoms, 686 k-points): from 4 s (bands at 14 k-points) to 12 s (bands at 346 k-points) on 4 vCPUs (Intel Xeon), summing to 28 s.", "Together these used 3.3 vCPU-minutes."]}}